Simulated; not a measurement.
{"formula": "YAu2Al5", "space_group": "Immm", "property": "plasma frequency and Fermi velocity", "method": {"name": "r²SCAN", "program": "The DFT code and BoltzTraP2 26.3.1", "known_error": "In our tests on 28 metals, its plasma frequencies missed the measured ones by 13% in the median and were mostly too high, most of all in the magnets Fe and FeSn, at 1.7 and 2.6 times the measured."}, "notes": ["BoltzTraP2 interpolated the bands from 645 irreducible k-points. The sums over the Fermi surface are at 300 K, without spin–orbit coupling. The plasma frequency is Drude's, unscreened. All electrons are taken to have one mean free path λ, which isn't calculated. Correlations that make electrons heavier are left out."], "structure": {"cell": {"a": 4.045, "b": 7.508, "c": 9.742}, "sites": [["Y", "2a", 0, 0, 0], ["Au", "4j", 0.5, 0, 0.238], ["Al", "2d", 0.5, 0, 0.5], ["Al", "8l", 0, 0.1854, 0.3562]], "relaxed_in": "r²SCAN", "starting_structure": "a calculated one from the Alexandria database"}, "values": {"plasma_frequency_eV": 4.7, "rms_fermi_velocity_1e5_m_per_s": 7.79, "resistivity_times_mean_free_path_1e-16_ohm_m2": 18.2, "lowest_plasma_frequency_eV": 4.01, "highest_plasma_frequency_eV": 5.68, "resistivity_times_mean_free_path_along_best_axis_1e-16_ohm_m2": 12.8, "resistivity_times_mean_free_path_along_worst_axis_1e-16_ohm_m2": 23.4}, "ground_state": {"method": "r²SCAN", "program": "dft", "energy_above_hull_meV_per_atom": 78, "magnetic_order": "none"}, "notes_on_the_results": {"notes": ["The plasma frequency is 5.68 eV along a, 4.23 along c and 4.01 along b, with a root mean square of 4.70. On their own k-mesh, these sums have 0.26 states per eV and atom at the Fermi level.", "The resistivity times λ is 12.8 × 10⁻¹⁶ Ω m² along a, 22.7 along b and 23.4 along c, with a harmonic mean of 18.2."]}, "run_times": {"this_property": ["r²SCAN single point with band energies (8 atoms, 288 k-points, bands at 98 k-points): 10 s on 4 vCPUs (AMD EPYC).", "r²SCAN single point with band energies, 4 runs (8 atoms, 288 k-points): from 8 s (bands at 244 k-points) to 10 s (bands at 645 k-points) on 16 vCPUs (AMD EPYC), summing to 34 s.", "BoltzTraP2, band interpolation and Boltzmann transport, 3 runs (8 atoms, 5 bands): from 8 s (244 irreducible k-points) to 10 s (645 irreducible k-points) on 4 vCPUs (AMD EPYC), summing to 27 s.", "Together these used 12 vCPU-minutes."]}}